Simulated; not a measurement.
{"formula": "TaAl3", "space_group": "I4/mmm", "property": "thermal expansion", "method": {"name": "the quasi-harmonic approximation to first order (Grüneisen's relation), by finite displacements in r²SCAN", "program": "The DFT code for the forces and stresses, with our own scripts for the phonons and their sums", "known_error": "In our test of r²SCAN on 24 metals, mostly elements, the mean coefficient near 300 K was typically 10% from the measured one, and nine in ten were within 27%, while along an axis r²SCAN and PBEsol differed by up to 7 × 10⁻⁶/K in seven metals, and by 17 in a layered one."}, "notes": ["The phonons are frozen waves at 3 special wavevectors, in supercells of up to 16 atoms, with the crystal pulled and pushed by up to 0.8%.", "The modes and the stiffness are kept as at 0 K, so above 300 K a real crystal's coefficient usually rises further than these do.", "The full quasi-harmonic approximation, which lets the crystal soften as it swells and here, as a simplification, takes each frequency as a straight line in the strain, is no surer than the first order.", "In our test, a finer set of wavevectors typically moved the Grüneisen parameter of a group of modes by under 0.1, but by up to 0.4, and its mean frequency by up to 6%.", "The listed modes are at the volume of 0 K, and their Grüneisen parameters are for pressure from all sides. A single mode's is less sure than a group's, above all at a low frequency.", "In a metal the axes are much less sure than their mean.", "Left out are defects, melting and other changes of phase, and any anharmonicity beyond the modes' shift with strain.", "In our test the first-order coefficient in plain r²SCAN was 14 to 32% too low for Li, Na, K, Mg and Al.", "A mean coefficient is over the directions, and at one temperature unless a range is named. The bulk moduli are Reuss's bound. Those at 0 and 300 K are the static lattice's at those temperatures' volumes, so they have only the softening that comes from swelling. The modes are grouped by frequency, and their Grüneisen parameters are weighted by heat capacity. Those, the thermal pressures and any compliances are at the volume of 0 K with zero-point motion, and the mean coefficient is the thermal pressure over three times the modulus there.", "Wavevectors q are in the reciprocal axes of the conventional cell.", "The values leave out spin–orbit coupling."], "structure": {"cell": {"a": 3.836, "c": 8.505}, "sites": [["Ta", "2a", 0, 0, 0], ["Al", "2b", 0, 0, 0.5], ["Al", "4d", 0, 0.5, 0.25]], "relaxed_in": "r²SCAN", "starting_structure": "a measured one from the Crystallography Open Database"}, "values": {"mean_linear_expansion_at_300_K_1e-6_per_K": 8.5, "expansion_by_axis_at_300_K_1e-6_per_K": {"a": 7.6, "b": 7.6, "c": 10.3}, "thermal_pressure_by_axis_at_300_K_MPa_per_K": {"a": 3.4, "b": 3.4, "c": 4.0}, "compliances_at_0_K_per_TPa": {"S11 + S12": 2.91, "S13": -0.58, "S33": 3.6}, "mean_linear_expansion_by_temperature_1e-6_per_K": {"100 K": 3.9, "200 K": 7.3, "300 K": 8.5, "400 K": 9.0, "500 K": 9.3, "700 K": 9.5, "1000 K": 9.7, "1300 K": 9.8}, "mean_linear_expansion_from_300_to_1000_K_1e-6_per_K": 9.4, "fully_quasi_harmonic_expansion_at_300_K_1e-6_per_K": 8.8, "mean_gruneisen_parameter_at_300_K": 1.54, "mean_frequency_by_third_of_the_modes_cm-1": {"lowest": 141, "middle": 265, "highest": 353}, "gruneisen_parameter_by_third_of_the_modes": {"lowest": 1.5, "middle": 1.6, "highest": 1.5}, "part_of_mean_expansion_by_third_of_the_modes_1e-6_per_K": {"lowest": 3.0, "middle": 2.9, "highest": 2.6}, "thermal_pressure_at_300_K_MPa_per_K": 3.6, "zero_point_swelling_percent_of_volume": 0.53, "volume_at_300_K_Å3_per_atom": 15.8, "density_at_300_K_g_per_cm3": 6.88, "static_bulk_modulus_GPa": 143, "bulk_modulus_at_0_K_GPa": 140, "bulk_modulus_at_300_K_GPa": 138, "heat_capacity_at_constant_pressure_at_300_K_J_per_K_mol_atoms": 22.2, "specific_heat_at_300_K_J_per_g_K": 0.339, "electrons_part_of_heat_capacity_J_per_K_mol_atoms": 0.1, "calculated_wavevectors": [{"at": "q = (0, 0, 1/2)", "percent_of_zone": 25.0, "modes_as_cm-1_and_gruneisen_parameter": [[75, 1.6], [75, 1.6], [117, 1.5], [205, 1.51], [208, 1.67], [208, 1.67], [291, 1.61], [331, 1.8], [333, 1.56], [333, 1.56], [366, 1.59], [366, 1.59]]}, {"at": "q = (1/2, 0, 0)", "percent_of_zone": 50.0, "modes_as_cm-1_and_gruneisen_parameter": [[136, 1.6], [143, 1.8], [159, 1.5], [166, 1.4], [271, 1.59], [280, 1.59], [287, 1.74], [292, 1.53], [313, 1.35], [332, 1.61], [337, 1.52], [381, 1.39]]}, {"at": "q = (1/2, 1/2, 1/2)", "percent_of_zone": 25.0, "modes_as_cm-1_and_gruneisen_parameter": [[139, 1.2], [139, 1.2], [149, 1.6], [174, 1.65], [182, 1.28], [189, 1.32], [281, 1.61], [281, 1.61], [360, 1.6], [360, 1.6], [383, 1.51], [398, 1.5]]}]}, "measured": ["Measured: density 6.9 g/cm³.", "Measured: density 7.02 g/cm³ (298 K).", "Measured: linear thermal expansion coefficient 11.7 10⁻⁶/K.", "Measured: volume 15.75 Å³/atom (293 K, diffraction)."], "ground_state": {"method": "r²SCAN", "program": "dft", "energy_above_hull_meV_per_atom": 0, "magnetic_order": "none"}, "notes_on_the_results": {"notes": ["The wavevectors were chosen by the learned potentials PET-OMAD and PET-MAD, which give 14.8 and 8.1 × 10⁻⁶/K for the mean coefficient, on structures that the potentials relaxed and DFT didn't. In our tests such a set typically missed a denser one's mean coefficient by 1%, and one time in ten by 4%, and an axis by three times as much.", "No mode at these wavevectors has a negative Grüneisen parameter.", "In DFT the crystal has no imaginary mode at the wavevectors that were calculated for these numbers, near the volume that zero-point motion gives it. The electrons are smeared by 0.25 eV, which can hide an instability that comes from states near the Fermi level. The crystal is stable throughout the zone in the learned potentials PET-OMAD, PET-MAD and PET-OMat, on structures that the potentials relaxed and DFT didn't.", "A separate calculation of its harmonic spectrum, by frozen waves, found no imaginary mode at its own wavevectors."]}, "run_times": {"this_property": ["The learned potential PET-OMAD, relaxation, and quasi-harmonic phonons in supercells (4-atom unit cell): 62 s on 4 vCPUs (AMD EPYC).", "The learned potential PET-MAD, relaxation, and quasi-harmonic phonons in supercells (4-atom unit cell): 95 s on 4 vCPUs (AMD EPYC).", "The learned potential PET-OMat, relaxation, and quasi-harmonic phonons in supercells (4-atom unit cell): 62 s on 4 vCPUs (AMD EPYC).", "r²SCAN single point, 10 runs (4 atoms, 2,304 k-points): 8 to 13 s each on 4 vCPUs (AMD EPYC), summing to 1.8 min.", "r²SCAN single point, 20 runs (16 atoms): from 7 s (108 k-points) to 22 s (100 k-points) on 16 vCPUs, summing to 3.5 min.", "Together these used 78 vCPU-minutes."]}}